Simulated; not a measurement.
{"formula": "AgGaTe2", "space_group": "I-42d", "property": "the optical frequencies, with the atoms that move in each", "method": {"name": "lattice dynamics at Γ, starting from the crystal as relaxed in r²SCAN+D4", "program": "our DFT code", "run_in": "r²SCAN+D4", "as_run": ["Our DFT code calculated the vibrations at Γ from displacements in r²SCAN+D4, for the relaxed crystal."], "in_general": "The harmonic frequencies at the zone centre of the primitive cell are calculated in the ground state's own method and magnetic order, for a metal or an insulator. They leave out the longitudinal shift, anharmonicity and the rest of the zone, so they can't show that a crystal is stable. Against 15 or more crystals' measurements, r²SCAN's and HSE06's highest frequency was typically 2 or 3% off, more if soft. Our DFT code gives the force constants, or VASP the forces on displaced atoms, from which our own scripts take them. The scripts impose the crystal's symmetry and the acoustic sum rule, and find the modes."}, "notes": ["Our DFT code calculated the vibrations at Γ from displacements in r²SCAN+D4, for the relaxed crystal."], "values": {"lowest_optical_vibration_at_Γ_in_cm⁻¹": 29, "highest_vibration_at_Γ_without_the_longitudinal_shift_in_cm⁻¹": 204}, "structure": {"cell": {"a": 6.337, "c": 12.06}, "sites": [["Ag", "4a", 0, 0, 0], ["Ga", "4b", 0, 0, 0.5], ["Te", "8d", 0.2689, 0.25, 0.125]], "relaxed_in": "r²SCAN+D4", "starting_structure": "a measured one from the Crystallography Open Database"}, "notes_on_the_results": {"notes": ["Optical vibrations at Γ in cm⁻¹, each with the element that has the largest share of its kinetic energy: 29 (×2, 54% Ag), 53 (42% Ag), 57 (66% Ag), 67 (×2, 49% Te), 115 (×2, 60% Ag), 124 (100% Te), 129 (100% Te), 130 (51% Te), 133 (63% Te), 137 (×2, 59% Te), 143 (100% Te), 197 (×2, 60% Ga), 197 (56% Ga), 203 (76% Ga), 204 (×2, 76% Ga). In a polar crystal these are the transverse frequencies.", "Each element's frequency in cm⁻¹, if one of its atoms moved in every primitive cell, all in step, with the other atoms held, as a root mean square over sites and directions: Ag 90, Ga 170 and Te 125. The root mean square of all the frequencies at Γ, with the three acoustic ones as zero, is 131 cm⁻¹."]}, "run_times": {"this_calculation": ["Our DFT code, r²SCAN+D4 finite-difference Γ-point phonons with their ground state, 2 runs (8 atoms): 57 s (147 k-points) and 3.8 min (800 k-points) on 16 vCPUs (AMD EPYC)."]}}